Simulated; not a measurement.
{"formula": "CeNiGa2", "space_group": "Cmmm", "property": "altermagnetism and spin splitting", "method": {"name": "r²SCAN", "program": "dft", "known_error": "Its classing of a given order agreed with a second analysis for all 137 antiferromagnets in our tests, so it is as sure as the calculated order and structure."}, "notes": ["The remaining notes are on the crystal's structure and ground state.", "r²SCAN leaves the 4f electron of trivalent Ce at the Fermi level, which can make an insulator a metal. A partly filled 4f shell has several states in r²SCAN, and a calculation can end in one that is up to 0.1 eV per atom above the lowest.", "r²SCAN can give a metal moments that are too large, or that the real one lacks, and can choose the wrong order."], "caution": "The crystal's structure or ground state is in some doubt; see the notes after the results.", "values": {"is_altermagnet": false, "largest_spin_moment_within_a_sphere_μB": 0.86}, "structure": {"cell": {"a": 4.176, "b": 17.429, "c": 4.165}, "sites": [["Ce", "4i", 0, 0.3586, 0], ["Ni", "4j", 0, 0.0725, 0.5], ["Ga", "2a", 0, 0, 0], ["Ga", "2c", 0.5, 0, 0.5], ["Ga", "4j", 0, 0.2096, 0.5]], "relaxed_in": "r²SCAN", "starting_structure": "a calculated one from the Materials Project"}, "ground_state": {"method": "r²SCAN", "program": "dft", "energy_above_hull_meV_per_atom": 0, "magnetic_order": "antiferromagnetic", "kind_of_order_is_decided_in_this_method": false}, "notes_on_the_results": {"notes": ["In the calculated order, spins are parallel out to 4.17 Å, and opposed in all of the Ce–Ce pairs at 4.32 Å and in all at 4.93 Å. The real crystal's pattern can be another.", "It isn't an altermagnet, since an inversion takes one spin's atoms to the other's, which makes the two spins' bands the same at every k-point. None of the orders that were searched is one.", "The remaining notes are on the crystal's structure and ground state.", "The magnetic order is undecided, since the lowest states are too close to rank with confidence.", "A distortion to a lower symmetry strains the crystal by up to 0.2%, which is averaged out in the structure that is given."]}}